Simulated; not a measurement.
{"formula": "C4H14CoN2O6P2", "space_group": "C2/c", "property": "electric field gradients and quadrupole couplings", "method": {"name": "r²SCAN+rVV10", "program": "dft", "known_error": "In our tests on 74 crystals, none a known magnet or with a U, 83 quadrupole couplings lay typically 10% from the measured ones, but small ones can be far off, and in four salts with nearly degenerate d orbitals Fe's Mössbauer splittings were mostly 1.6 to 3 times too large."}, "notes": ["The gradients are for atoms at rest. Vzz is the tensor's principal value of largest size. A coupling is the size of eQVzz/h, for the isotope's tabulated quadrupole moment Q (Stone, IAEA, INDC(NDS)-0833, 2021). A site's number counts its element's sites in the structure's order.", "The gradients are those of the magnetic state, whose order, uneven filling of the orbitals or slight distortion can give a site a gradient or an asymmetry that the structure's symmetry forbids. Where it makes a site's atoms differ, the largest is given. An NQR line leaves out the hyperfine field of that order, which would split it.", "Our tests had no ²H, and no ¹⁴N in a molecule. Where water or a CH₃, NH₃ or NH₄ group turns, a measured coupling is an average, and can be far smaller.", "The remaining notes are on the crystal's structure and ground state.", "Without a U, the gap in r²SCAN+rVV10 of a compound with moments on an open d shell can be several times too narrow.", "r²SCAN+rVV10 can choose the wrong magnetic order, or give one to a crystal that really has none."], "caution": "Some of these results are doubtful; see the notes after them.", "values": {"sites": {"N": {"Vzz_1e21_V_per_m2": -3.68, "asymmetry": 0.92, "isotope": "14N", "quadrupole_coupling_size_MHz": 1.82, "highest_NQR_line_MHz": 1.78}, "H1": {"Vzz_1e21_V_per_m2": 1.66, "asymmetry": 0.0, "isotope": "2H", "quadrupole_coupling_size_MHz": 0.115, "highest_NQR_line_MHz": 0.086}, "H2": {"Vzz_1e21_V_per_m2": 2.73, "asymmetry": 0.05, "isotope": "2H", "quadrupole_coupling_size_MHz": 0.189, "highest_NQR_line_MHz": 0.144}, "H3": {"Vzz_1e21_V_per_m2": 1.85, "asymmetry": 0.06, "isotope": "2H", "quadrupole_coupling_size_MHz": 0.128, "highest_NQR_line_MHz": 0.098}, "H4": {"Vzz_1e21_V_per_m2": 1.95, "asymmetry": 0.09, "isotope": "2H", "quadrupole_coupling_size_MHz": 0.135, "highest_NQR_line_MHz": 0.104}, "H5": {"Vzz_1e21_V_per_m2": 2.6, "asymmetry": 0.05, "isotope": "2H", "quadrupole_coupling_size_MHz": 0.179, "highest_NQR_line_MHz": 0.137}, "H6": {"Vzz_1e21_V_per_m2": 2.68, "asymmetry": 0.08, "isotope": "2H", "quadrupole_coupling_size_MHz": 0.185, "highest_NQR_line_MHz": 0.143}, "H7": {"Vzz_1e21_V_per_m2": 2.72, "asymmetry": 0.06, "isotope": "2H", "quadrupole_coupling_size_MHz": 0.188, "highest_NQR_line_MHz": 0.143}, "Co": {"Vzz_1e21_V_per_m2": 1.27, "asymmetry": 0.44, "Vzz_axis": "at 35° to its shortest bond (to O)", "isotope": "59Co", "quadrupole_coupling_size_MHz": 12.9, "highest_NQR_line_MHz": 2.7}, "C1": {"Vzz_1e21_V_per_m2": 3.3, "asymmetry": 0.36}, "C2": {"Vzz_1e21_V_per_m2": 3.27, "asymmetry": 0.34}, "P": {"Vzz_1e21_V_per_m2": 0.49, "asymmetry": 0.87}, "O1": {"Vzz_1e21_V_per_m2": 8.15, "asymmetry": 0.31, "isotope": "17O", "quadrupole_coupling_size_MHz": 5.05, "highest_NQR_line_MHz": 1.49}, "O2": {"Vzz_1e21_V_per_m2": 8.52, "asymmetry": 0.26, "isotope": "17O", "quadrupole_coupling_size_MHz": 5.27, "highest_NQR_line_MHz": 1.56}, "O3": {"Vzz_1e21_V_per_m2": 7.23, "asymmetry": 0.26, "isotope": "17O", "quadrupole_coupling_size_MHz": 4.47, "highest_NQR_line_MHz": 1.32}}}, "structure": {"cell": {"a": 17.283, "b": 7.291, "c": 8.715, "beta": 104.72}, "sites": [["N", "8f", 0.1904, 0.1105, 0.4875], ["H", "8f", -0.004, 0.1605, 0.0933], ["H", "8f", 0.1181, 0.3235, 0.5365], ["H", "8f", 0.164, 0.0113, 0.5471], ["H", "8f", 0.1619, 0.1111, 0.3651], ["H", "8f", 0.1963, 0.4579, 0.3659], ["H", "8f", 0.2055, 0.2778, 0.688], ["H", "8f", 0.2215, 0.4311, 0.0528], ["Co", "4e", 0, 0.586, 0.25], ["C", "8f", 0.1815, 0.291, 0.5598], ["C", "8f", 0.2242, 0.4392, 0.4922], ["P", "8f", 0.0688, 0.2447, 0.0869], ["O", "8f", 0.0685, 0.2637, 0.9124], ["O", "8f", 0.073, 0.4279, 0.1735], ["O", "8f", 0.1364, 0.1176, 0.1709]], "relaxed_in": "r²SCAN+rVV10", "starting_structure": "a measured one from the Crystallography Open Database"}, "ground_state": {"method": "r²SCAN+rVV10", "program": "dft", "energy_above_hull_meV_per_atom": 126, "magnetic_order": "antiferromagnetic"}, "notes_on_the_results": {"notes": ["By Löwdin's projections, Co's d orbitals hold 7.27 electrons, and dxy + dx²−y² − (dxz + dyz)/2 − dz² is +0.08, with z along the axis of Vzz. These counts move charge from anions to cations, so they compare only between sites with like neighbours, and to about 0.03 electron. A positive imbalance makes Vzz more positive, but uneven p orbitals, which aren't counted, often outweigh it.", "Where the asymmetry is near 1, Vzz's sign and axis say little."]}, "run_times": {"this_property": ["r²SCAN+rVV10 single point with electric field gradients (58 atoms, 75 k-points, spin-polarised): 1.9 min on 16 vCPUs (AMD EPYC).", "r²SCAN+rVV10 single point (58 atoms, 75 k-points, spin-polarised): 2.4 min on 16 vCPUs (AMD EPYC).", "Together these used 67 vCPU-minutes."]}}